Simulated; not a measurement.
{"formula": "Cs4CdSb2Cl12", "space_group": "R-3m", "property": "spin–orbit splittings at the band edges", "method": {"name": "r²SCAN with spin–orbit coupling", "program": "dft", "known_error": "In our tests on 11 semiconductors with no atom heavier than tellurium, r²SCAN's split-off energies were typically 5% under the measured ones (in Carrier and Wei, arXiv:cond-mat/0403409), while its gaps are usually too narrow, and its spin splittings have had only one test against measurement (Sakano et al., arXiv:1205.3005)."}, "notes": ["The bands, and so the gap, were made self-consistent with spin–orbit coupling, with no atom moved.", "The crystal has an inversion, which with time reversal keeps every level twofold, so no band's spins are split.", "Coordinates of k are in the reciprocal axes of the conventional cell.", "The remaining notes are on the crystal's structure and ground state.", "The gap of a halide in r²SCAN+rVV10 is typically 25 to 35% too narrow, by our tests."], "structure": {"cell": {"a": 7.505, "c": 36.646}, "sites": [["Cs", "6c", 0, 0, 0.1237], ["Cs", "6c", 0, 0, 0.3744], ["Cd", "3a", 0, 0, 0], ["Sb", "6c", 0, 0, 0.2446], ["Cl", "18h", 0.1601, 0.8399, 0.2071], ["Cl", "18h", 0.1621, 0.8379, 0.9586]], "relaxed_in": "r²SCAN+rVV10", "starting_structure": "a calculated one from the Open Quantum Materials Database"}, "values": {"r²SCAN_gap_without_the_coupling_eV": 2.73, "r²SCAN_gap_with_the_coupling_eV": 2.69, "valence_top_at": "zone-boundary point k = (0, 0.5, 1)", "conduction_bottom_at": "zone-boundary point k = (0, 0.5, 1)", "valence_spin_splitting_meV": 0, "valence_spin_splitting_coefficient_α_eV_Å": 0, "conduction_spin_splitting_meV": 0, "conduction_spin_splitting_coefficient_α_eV_Å": 0}, "ground_state": {"method": "r²SCAN+rVV10", "program": "dft", "energy_above_hull_meV_per_atom": 0, "magnetic_order": "none"}, "notes_on_the_results": {"notes": ["Without the coupling, neither edge is a threefold level that lies clear of the other bands, so no split-off energy is given."]}, "run_times": {"this_property": ["r²SCAN single point, 2 runs (19 atoms): 12 s (25 k-points) and 17 s (64 k-points) on 4 vCPUs (AMD EPYC).", "r²SCAN single point with band energies (19 atoms, 25 k-points, bands at 26 k-points): 12 s on 16 vCPUs (AMD EPYC).", "r²SCAN single point with band energies (19 atoms, 25 k-points, bands at 5 k-points): 15 s on 4 vCPUs (AMD EPYC).", "r²SCAN+SOC single point with band energies (19 atoms, 25 k-points, with a search for the band edges over many further k-points): 24 s on 16 vCPUs (AMD EPYC).", "Together these used 13 vCPU-minutes."]}}